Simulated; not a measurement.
{"formula": "Cs3Ce2ThS6", "space_group": "C2/m", "property": "band gap", "method": {"name": "HSE06, without phonons or spin–orbit coupling", "program": "dft", "known_error": "In our tests HSE06 left no gap in two magnets that are measured to have one of about 1 eV or more."}, "notes": ["The calculation keeps the crystal's symmetry, so it could miss a gap that needs orbitals or charges to order, or atoms to pair.", "The remaining notes are on the crystal's structure and ground state.", "r²SCAN leaves the 4f electron of trivalent Ce at the Fermi level, which can make an insulator a metal. A partly filled 4f shell has several states in r²SCAN, and a calculation can end in one that is up to 0.1 eV per atom above the lowest.", "r²SCAN+rVV10 can give a metal moments that are too large, or that the real one lacks, and can choose the wrong order."], "caution": "The crystal's structure or ground state is in some doubt; see the notes after the results.", "values": {"band_gap_eV": 0.0}, "structure": {"cell": {"a": 7.316, "b": 12.669, "c": 8.4, "beta": 106.87}, "sites": [["Cs", "2a", 0, 0, 0], ["Cs", "4g", 0, 0.3308, 0], ["Ce", "4h", 0, 0.1664, 0.5], ["Th", "2d", 0, 0.5, 0.5], ["S", "4i", 0.2383, 0, 0.6897], ["S", "8j", 0.2256, 0.3374, 0.6887]], "relaxed_in": "r²SCAN+rVV10", "starting_structure": "a calculated one from the Alexandria database"}, "ground_state": {"method": "r²SCAN+rVV10", "program": "dft", "energy_above_hull_meV_per_atom": 12, "band_gap_eV": 0.0, "band_gap_with_spin_orbit_eV": 0.0, "magnetic_order": "antiferromagnetic", "kind_of_order_is_decided_in_this_method": false}, "notes_on_the_results": {"notes": ["The remaining notes are on the crystal's structure and ground state.", "The magnetic order is undecided, since the lowest states are too close to rank with confidence.", "The ground state's Fermi level lies about 0.4 eV above a gap of about 0.4 eV, with 2 electrons between them for every 24 atoms."]}, "run_times": {"this_property": ["HSE06 single point with band energies, 2 runs (24 atoms, 16 k-points, bands at 8 k-points, spin-polarised): 23 to 29 min each on 32 vCPUs (Intel Xeon).", "PBEsol+U single point, 2 runs (24 atoms, 4 k-points, spin-polarised): 43 s to 3.5 min each on 4 vCPUs (Intel Xeon).", "PBEsol+U search for the lowest filling of the orbitals (24 atoms, 4 k-points, spin-polarised, light settings): 3.3 min on 4 vCPUs (Intel Xeon).", "Together these used 28 vCPU-hours."]}}